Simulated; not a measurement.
{"formula": "SrMg(CO3)2", "space_group": "R-3", "property": "refractive index and optical absorption", "method": {"name": "r²SCAN by independent particles, moved to HSE06's gap, without excitons, local fields, phonons or spin–orbit coupling", "program": "dft", "known_error": "In our tests on 54 crystals with direct gaps over 1.2 eV, it missed the refractive index measured below the gap by 3% on average, while Abbe numbers were about a quarter too high, and absorption near the edge was often only half the measured."}, "notes": ["Local fields, which are strong in a molecule or a molecular ion, would lower the index most along its bonds, and can halve the birefringence, though they hardly changed a carbonate's.", "The onsets share the error of HSE06's gap. In our tests on 19 crystals other than halides to which it gave over 6 eV, HSE06 missed the measured gap, mostly an edge of absorption, by 0.65 eV on average, and was usually too narrow.", "Coordinates of k are in the reciprocal axes of the conventional cell.", "The remaining notes are on the crystal's structure and ground state.", "The gap in r²SCAN is typically 20 to 30% too narrow, by our tests."], "values": {"refractive_index_at_long_wavelengths": 1.62, "electronic_permittivity": 2.62, "refractive_index_at_589_nm": 1.63, "refractive_index_at_589_nm_by_polarisation": {"across c": 1.69, "along c": 1.52}, "birefringence_at_long_wavelengths": 0.162, "birefringence_at_589_nm": 0.17, "abbe_number": 71, "onset_of_direct_absorption_at_1_per_μm_eV": 7.55, "onset_above_band_gap_eV": 0.49, "onset_of_direct_absorption_at_10_per_μm_eV": 7.75, "direct_absorption_at_589_nm_per_μm": 0, "efficiency_of_an_ideal_solar_cell_0.5_μm_thick_by_direct_absorption_percent": 0.0}, "structure": {"cell": {"a": 4.912, "c": 16.458}, "sites": [["Sr", "3a", 0, 0, 0], ["Mg", "3b", 0, 0, 0.5], ["C", "6c", 0, 0, 0.2397], ["O", "18f", 0.0469, 0.4406, 0.908]], "relaxed_in": "r²SCAN", "starting_structure": "a calculated one, made by putting other elements into a structure from the Materials Project or the Crystallography Open Database and relaxing it with the learned potential PET-OMat"}, "ground_state": {"method": "r²SCAN", "program": "dft", "energy_above_hull_meV_per_atom": 10, "magnetic_order": "none"}, "notes_on_the_results": {"notes": ["Every transition is moved up by 1.34 eV, which makes the least direct gap 7.27 eV, as in HSE06. The band gap in HSE06 is 7.06 eV, and without phonons nothing is absorbed between the two.", "The transition across r²SCAN's least direct gap, at the zone-boundary point k = (0, 0, 1.5), is forbidden or nearly so: its Kane energy 2|p|²/m is under 0.01 eV. The first transition at that point whose mean Kane energy is 1 eV or more lies 0.88 eV higher.", "The polarisations' onsets lie close together: their spread, from where one reaches 1 per μm to where all do, is 0.07 eV.", "Up to 14 eV, the mean ε₂, smoothed, has peaks of 4.6 at 9.1 eV, 1.9 at 11.3 eV and 1.6 at 12.2 eV."]}, "run_times": {"this_property": ["HSE06 single point (10 atoms, 4×4×4 k-mesh): 8 s on 16 vCPUs (AMD EPYC).", "r²SCAN single point with independent-particle optics, 2 runs (10 atoms, 196 k-points): 7 s (1 k-point for the optics, 25 empty bands) and 68 s (34 empty bands) on 4 vCPUs (AMD EPYC).", "Together these used 7.1 vCPU-minutes."]}}